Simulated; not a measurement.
{"formula": "ZrBr", "space_group": "R-3m", "property": "band gap", "method": {"name": "HSE06, without phonons or spin–orbit coupling", "program": "dft", "known_error": "In our tests HSE06 closed several narrow gaps, of up to 0.3 eV, and an optical one of 0.75 eV. A zero can also be false where the real crystal has a lower symmetry."}, "notes": ["The calculation keeps the crystal's symmetry, so it could miss a gap that needs orbitals or charges to order, or atoms to pair."], "caution": "The crystal's structure or ground state is in some doubt; see the notes after the results.", "values": {"band_gap_eV": 0.0}, "structure": {"cell": {"a": 3.516, "c": 28.12}, "sites": [["Zr", "6c", 0, 0, 0.2082], ["Br", "6c", 0, 0, 0.3915]], "relaxed_in": "r²SCAN+rVV10", "starting_structure": "a measured one from the Crystallography Open Database"}, "ground_state": {"method": "r²SCAN+rVV10", "program": "dft", "energy_above_hull_meV_per_atom": 0, "band_gap_eV": 0.0, "magnetic_order": "none"}, "notes_on_the_results": {"notes": ["The bands touch, cross or nearly do, so any gap is under 0.05 eV.", "The band edges aren't followed once the gap has closed, so how far the bands overlap or have crossed is unknown.", "The remaining notes are on the crystal's structure and ground state.", "The ground state's bands, in r²SCAN+rVV10, touch or overlap only slightly, and that functional can close a real gap."]}, "run_times": {"this_property": ["HSE06 single point with band energies (4 atoms, 169 k-points, bands at 6 k-points): 58 s on 16 vCPUs (AMD EPYC)."]}}